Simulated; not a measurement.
{"formula": "AmPd2Au3", "space_group": "P6/mmm", "property": "orbital make-up of the electronic states", "method": {"name": "r²SCAN, with Löwdin's projections of the states", "program": "our DFT code", "known_error": "In our tests on 61 crystals, our DFT code and VASP agreed within 0.05 eV on a centre and 1 point on a share nine times in ten, but another choice of orbitals often changes a share by 10 to 60% of itself, and typically moves a centre by 0.1 eV, or by 0.3 for an early metal's d and 0.7 for a metal's p."}, "notes": ["Our DFT code projects the states on free atoms' orbitals, made orthogonal by Löwdin's method, and our own script averages over energy, so counts and shares are approximate.", "A shell's centre is the mean energy of the middle 80% of its filled states, over all its element's atoms, and its marks are the means around their 10% and 90% points. Its count includes its share of the bonds, so a formally empty shell has one too.", "Energies are from the Fermi level, and states are counted down to −12 eV, or −17 for Am 6d. A shell may have gaps between its marks, so its centre is a mean and needn't be a level. Weight in a distant band can pull a mark far out, and the centre too.", "In reality the 5f states of Am are much changed by spin–orbit coupling and by correlation, which are left out, so their figures are only a rough guide.", "Densities of states are of both spins, and are converged to about 5%, except beside narrow peaks and in dips. Those at the Fermi level are averaged over about 0.1 eV, so beside a steep edge they take in its tail.", "The rest of the states lies in shells that aren't named, such as most elements' outer s, or in no orbital, as between the atoms. Most metals' empty p shells aren't projected on, so their neighbours' counts and shares take in part of that weight.", "The d shell of Am is wide enough to take in part of the neighbours' states, so its weight in the filled states and at the Fermi level can be too high.", "These states are calculated without spin–orbit coupling, which would split Au 5d.", "The remaining notes are on the crystal's structure and ground state.", "Nearly all the compounds of Am from which the hull is built are copies of like elements' compounds, so a missing competing phase is likelier than usual.", "A partly filled 5f shell has several states in r²SCAN, and a calculation can end in one that is up to 0.1 eV per atom above the lowest, with another gap and another ranking of the magnetic orders. In our tests, r²SCAN's volumes for metals with moments on americium ran from 4 to 15% too large. In our tests against measurement, r²SCAN bound trivalent americium too weakly, by about 0.8 eV for each Am atom, and tetravalent by 0.4. So it can make americium divalent where it really isn't.", "The ground state's moments on americium are the spins alone, without the orbital moments that spin–orbit coupling brings. In trivalent americium, the usual kind, the orbital moment cancels the spin, so americium may really have no moment.", "DFT can miss strong correlation in the 5f bands of americium, so the real states at the Fermi level may be quite different.", "r²SCAN can give a metal moments that are too large, or that the real one lacks, and can choose the wrong order."], "caution": "The crystal's structure or ground state is in some doubt; see the notes after the results.", "values": {"filled_shells": {"Am 6d": {"electrons_per_atom": 1.7, "centre_eV": -3.49, "lower_mark_eV": -6.1, "upper_mark_eV": -0.8}, "Am 5f": {"electrons_per_atom": 6.8, "centre_eV": -0.35, "lower_mark_eV": -0.8, "upper_mark_eV": -0.2}, "Pd 4d": {"electrons_per_atom": 9.4, "centre_eV": -2.37, "lower_mark_eV": -4.8, "upper_mark_eV": -1.1}, "Au 5d": {"electrons_per_atom": 9.7, "centre_eV": -4.49, "lower_mark_eV": -6.1, "upper_mark_eV": -2.2}}, "states_at_the_fermi_level_per_eV_per_atom": 0.67, "mean_states_per_eV_per_atom_in_ranges_from_the_fermi_level": {"−1.5 to 0 eV": 1.43, "−0.3 to 0 eV": 1.69, "0 to 0.3 eV": 0.33, "0 to 1.5 eV": 0.37}, "shares_at_the_fermi_level_percent": {"Am 5f": 62, "Pd 4d": 12, "Am 6d": 6, "Au 5d": 5, "the rest": 16}, "states_at_the_fermi_level_per_eV_per_atom_of_its_element": {"Am 6d": 0.22, "Am 5f": 2.5, "Pd 4d": 0.23, "Au 5d": 0.07}}, "structure": {"cell": {"a": 5.482, "c": 4.55}, "sites": [["Am", "1a", 0, 0, 0], ["Pd", "2c", "1/3", "2/3", 0], ["Au", "3g", 0.5, 0, 0.5]], "relaxed_in": "r²SCAN", "starting_structure": "a guess, made by putting other elements into another crystal's structure, with its cell estimated from like compounds, by learned potentials and a fit to DFT's volumes"}, "ground_state": {"method": "r²SCAN", "program": "our DFT code", "energy_above_hull_meV_per_atom": 0, "magnetic_order": "antiferromagnetic", "kind_of_order_is_decided_in_this_method": false}, "notes_on_the_results": {"notes": ["Within 1.5 eV of the Fermi level the density of states, per eV and atom and averaged over about 0.1 eV, is highest (3.75) at −0.30 eV. It stays above half of that from −0.47 to −0.18 eV. Within 1.5 eV of the Fermi level it is lowest (0.22) at +0.50 eV.", "The remaining notes are on the crystal's structure and ground state.", "The magnetic order is undecided, since the lowest states are too close to rank with confidence.", "Spin–orbit coupling takes the ground state's density of states at the Fermi level from 0.67 to 0.83 per eV per atom. So large a change may come from a sharp peak, and is then unreliable."]}, "run_times": {"this_property": ["Our DFT code, r²SCAN single point with density of states (12 atoms, 8×8×8 k-mesh, 14×14×14 k-mesh for the density of states, spin-polarised): 2.9 min on 16 vCPUs (Intel Xeon)."]}}